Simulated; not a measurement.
{"material": "Sr(111) on TaN-ended Ta₂N(11−21) (ε-Fe₂N structure)", "family": "metal films on conducting carbides and nitrides", "design": {"metal": "Sr(111)", "substrate": "Ta2N(11-21):TaN"}, "interface": "Sr(111) on TaN-ended Ta₂N(11−21) (ε-Fe₂N structure)", "metal_structure": "fcc", "model": "A clean film on a clean face, at 0 K. It is strained to a common cell with at least six of its atoms to a layer, and never to a smaller one or a multiple of that, even where the two lattices match, so it usually meets the face at many different sites. The work of adhesion is the work to part them, or twice the metal's surface energy if that is less. The contact angle follows from it by the Young–Dupré equation.", "method": "r²SCAN+rVV10 with PAW at 450 eV, in the DFT code. The learned potential PET-MAD searched for the face's reconstruction and the film's placing, and DFT relaxed the lowest that it found, with the ceramic's lower half held and the film's outer layers rigid. There is no dipole correction. Each material's crystal and surface energy, and an insulator's band edges, were calculated once beforehand, and aren't among this design's timed runs.", "check_against_measurements": {"summary": "The work of adhesion was compared with published wetting, mostly read at second hand (Samsonov 1980, Xiao 1996, Nicholas 1998, Frage 2002, and others). Nearly all is of liquid drops, whose works were divided by 0.78, the median ratio of the liquids' measured tensions to the calculated surface energies. Only six pairs on these crystals were scored, too few for a verdict. Changes between Ag, Cu, Co and Ni on TiN were 0.89 J/m² off, against 1.68 for predicting none. The one change of substrate was 2.7 J/m² off, against a single doubtful angle for Co on ZrN, so the least change is supported only for a change of metal. On TiN and TiC, Ag, Cu, Co and Sn came out 0.5 to 1.2 J/m² too high. Pairs that reacted in the laboratory or were disputed were left out, though some are allowed here, such as Co on TiC. The angle was not scored, and the height is unchecked. Those six are all on the rock salt structure. Two that were found later, Cu on Mo₂C and Ag on Ti₂SnC, were missed by 0.1 and 0.2 J/m². The second was calculated to wet fully, so its value is just twice silver's surface energy. The other structures are unchecked, as are films of Sb, Bi and compounds.", "properties": {"work of adhesion": {"bar": "missed, with an error in a change of 1.30 J/m² where at most 0.45 was allowed, on 4 independent changes where 8 were needed", "least_change_taken_as_resolved": "1.5 J/m²"}}}, "known_limit": "The work to part is the strained film's, while the metal's surface energy is the unstrained one. The contact angle, the cap on the work of adhesion and any interface energy therefore mix the two, and may be biased where the strain changes the film's area by over 5%, as it does in this cell. The size of that bias wasn't calculated.", "warnings": ["This face's ending names its highest atoms, or an ionic crystal's highest cation, which needn't make up its whole outer plane.", "To fit the cell, the film is strained by over 7% in one direction, far more than a thick film would hold. The work to part is that strained film's, while the metal's surface energy, which sets the contact angle and caps the work of adhesion, is the unstrained one."], "work_of_adhesion_J_per_m2": 0.86, "work_to_part_J_per_m2": 1.75, "work_to_part_before_sides_relax_J_per_m2": 1.89, "work_to_part_by_PET_MAD_J_per_m2": 1.54, "given_back_as_sides_relax_J_per_m2": {"film": 0.05, "ceramic": 0.09}, "contact_angle_degrees": 0, "metal_surface_energy_J_per_m2": 0.43, "ceramic_surface_energy_mean_of_both_faces_J_per_m2": 2.89, "first_layer_above_highest_ceramic_atom_angstrom": 2.71, "first_layer_to_nearest_ceramic_atom": {"Sr–Ta": {"least_angstrom": 3.12, "mean_angstrom": 3.3, "film_atoms": 7, "film_atoms_near_the_least": 7, "near_means_within_angstrom": 0.35}, "Sr–N": {"least_angstrom": 2.68, "mean_angstrom": 3.54, "film_atoms": 7, "film_atoms_near_the_least": 3, "near_means_within_angstrom": 0.35}}, "in_the_top_angstrom_of_a_cell_of_the_bare_face": "2 N and 6 Ta", "area_angstrom2": 102.1, "film_principal_strains": [-0.0136, -0.0718], "angle_as_laid_between_film_shortest_in_plane_bond_and_face_shortest_repeat_degrees": 14.5, "k_mesh": [4, 2, 1], "crystals": ["Ta₂N is indexed in P-31m, with a = 5.279 Å, c = 4.921 Å, as DFT relaxed it. It started from the Materials Project's entry mp-1079438, which PET-MAD relaxed first."], "structure_relaxed_by_PET_MAD": {"cell_angstrom": [[7.217, 0.0, 0.0], [-2.849, 14.149, 0.0], [0.0, 0.0, 32.539]], "elements": ["Ta", "Ta", "Ta", "Ta", "Ta", "Ta", "N", "N", "Ta", "Ta", "Ta", "Ta", "Ta", "Ta", "N", "N", "N", "N", "Ta", "Ta", "Ta", "Ta", "Ta", "Ta", "N", "N", "Ta", "Ta", "Ta", "Ta", "Ta", "Ta", "N", "N", "N", "N", "Ta", "Ta", "Ta", "Ta", "Ta", "Ta", "N", "N", "Ta", "Ta", "Ta", "Ta", "Ta", "Ta", "N", "N", "N", "N", "Ta", "Ta", "Ta", "Ta", "Ta", "Ta", "N", "N", "Ta", "Ta", "Ta", "Ta", "Ta", "Ta", "N", "N", "N", "N", "Sr", "Sr", "Sr", "Sr", "Sr", "Sr", "Sr", "Sr", "Sr", "Sr", "Sr", "Sr", "Sr", "Sr", "Sr", "Sr", "Sr", "Sr", "Sr", "Sr", "Sr", "Sr", "Sr", "Sr", "Sr", "Sr", "Sr", "Sr"], "positions_angstrom": [[2.247, 10.04, 13.563], [3.627, 3.117, 13.417], [0.144, 7.588, 13.528], [1.692, 0.546, 13.499], [4.128, 12.436, 13.519], [5.494, 5.331, 13.515], [-0.911, 12.615, 13.492], [0.412, 5.496, 13.547], [-0.767, 10.498, 13.174], [0.596, 3.404, 13.128], [1.242, 12.715, 12.932], [2.54, 5.784, 13.339], [4.577, 8.134, 13.277], [5.979, 1.017, 13.256], [4.336, 10.298, 13.563], [5.722, 3.183, 13.535], [0.732, 9.223, 12.293], [2.132, 2.204, 12.253], [-1.126, 12.743, 11.272], [0.318, 5.636, 11.3], [4.17, 10.381, 11.271], [5.623, 3.291, 11.23], [2.256, 7.978, 11.334], [3.668, 0.957, 11.277], [4.36, 8.239, 11.166], [5.794, 1.172, 11.15], [3.154, 13.218, 10.878], [4.582, 6.106, 10.952], [-0.747, 8.462, 10.904], [0.689, 1.42, 10.89], [1.22, 10.774, 10.879], [2.607, 3.786, 10.874], [0.775, 7.26, 9.946], [2.192, 0.2, 9.922], [4.618, 11.955, 9.916], [6.046, 4.904, 9.917], [4.183, 8.392, 8.951], [5.608, 1.317, 8.951], [0.828, 13.107, 8.95], [2.253, 6.033, 8.95], [-1.102, 10.75, 8.95], [0.323, 3.676, 8.95], [1.012, 10.988, 8.749], [2.437, 3.913, 8.749], [1.205, 8.873, 8.577], [2.63, 1.798, 8.577], [3.141, 11.264, 8.512], [4.566, 4.19, 8.512], [-2.169, 13.609, 8.568], [-0.744, 6.535, 8.568], [4.808, 9.898, 5.509], [6.233, 2.823, 5.509], [2.747, 7.588, 7.636], [4.171, 0.513, 7.636], [0.828, 11.184, 6.603], [2.252, 4.109, 6.603], [-1.09, 8.774, 6.528], [0.334, 1.699, 6.528], [2.791, 13.482, 6.634], [4.216, 6.408, 6.634], [-2.313, 13.731, 6.272], [-0.888, 6.657, 6.272], [-2.051, 11.605, 6.443], [-0.627, 4.531, 6.443], [-0.195, 13.973, 6.319], [1.23, 6.898, 6.319], [3.169, 9.295, 6.433], [4.594, 2.221, 6.433], [1.272, 12.807, 5.5], [2.696, 5.732, 5.5], [1.003, 9.068, 6.25], [2.428, 1.993, 6.25], [11.57, 6.58, 16.393], [7.894, 4.805, 16.176], [4.564, 10.456, 16.27], [8.133, 8.719, 16.516], [4.638, 14.779, 16.498], [8.206, 12.688, 16.053], [8.363, 16.701, 16.477], [6.161, 7.649, 20.03], [9.652, 5.617, 19.974], [6.374, 11.7, 19.906], [9.906, 9.668, 20.046], [6.577, 15.736, 20.07], [10.026, 13.697, 19.985], [3.112, 17.762, 19.948], [8.353, 8.024, 23.537], [4.637, 6.002, 23.537], [8.57, 12.066, 23.537], [4.854, 10.045, 23.537], [8.787, 16.109, 23.537], [5.071, 14.088, 23.537], [5.288, 18.13, 23.537], [10.759, 8.024, 27.039], [7.042, 6.002, 27.039], [3.759, 12.066, 27.039], [7.259, 10.045, 27.039], [3.976, 16.109, 27.039], [7.476, 14.088, 27.039], [7.693, 18.13, 27.039]]}, "structure_relaxed_by_DFT": {"cell_angstrom": [[7.217, 0.0, 0.0], [-2.849, 14.149, 0.0], [0.0, 0.0, 32.539]], "elements": ["Ta", "Ta", "Ta", "Ta", "Ta", "Ta", "N", "N", "Ta", "Ta", "Ta", "Ta", "Ta", "Ta", "N", "N", "N", "N", "Ta", "Ta", "Ta", "Ta", "Ta", "Ta", "N", "N", "Ta", "Ta", "Ta", "Ta", "Ta", "Ta", "N", "N", "N", "N", "Ta", "Ta", "Ta", "Ta", "Ta", "Ta", "N", "N", "Ta", "Ta", "Ta", "Ta", "Ta", "Ta", "N", "N", "N", "N", "Ta", "Ta", "Ta", "Ta", "Ta", "Ta", "N", "N", "Ta", "Ta", "Ta", "Ta", "Ta", "Ta", "N", "N", "N", "N", "Sr", "Sr", "Sr", "Sr", "Sr", "Sr", "Sr", "Sr", "Sr", "Sr", "Sr", "Sr", "Sr", "Sr", "Sr", "Sr", "Sr", "Sr", "Sr", "Sr", "Sr", "Sr", "Sr", "Sr", "Sr", "Sr", "Sr", "Sr"], "positions_angstrom": [[2.274, 10.064, 13.525], [3.677, 3.105, 13.381], [0.124, 7.554, 13.475], [1.656, 0.518, 13.462], [4.153, 12.405, 13.533], [5.489, 5.318, 13.505], [-0.865, 12.607, 13.468], [0.433, 5.468, 13.535], [-0.75, 10.497, 13.208], [0.618, 3.394, 13.125], [1.284, 12.733, 12.85], [2.569, 5.773, 13.252], [4.568, 8.139, 13.263], [5.969, 1.055, 13.204], [4.37, 10.271, 13.602], [5.76, 3.149, 13.566], [0.743, 9.212, 12.303], [2.155, 2.184, 12.271], [-1.105, 12.728, 11.253], [0.333, 5.648, 11.285], [4.172, 10.392, 11.289], [5.616, 3.317, 11.219], [2.258, 7.996, 11.326], [3.676, 0.969, 11.259], [4.357, 8.25, 11.156], [5.79, 1.189, 11.116], [3.146, 13.206, 10.846], [4.548, 6.102, 10.922], [-0.754, 8.467, 10.928], [0.685, 1.412, 10.902], [1.245, 10.762, 10.867], [2.633, 3.762, 10.869], [0.76, 7.273, 9.938], [2.184, 0.206, 9.921], [4.641, 11.974, 9.912], [6.066, 4.934, 9.914], [4.183, 8.392, 8.951], [5.608, 1.317, 8.951], [0.828, 13.107, 8.95], [2.253, 6.033, 8.95], [-1.102, 10.75, 8.95], [0.323, 3.676, 8.95], [1.012, 10.988, 8.749], [2.437, 3.913, 8.749], [1.205, 8.873, 8.577], [2.63, 1.798, 8.577], [3.141, 11.264, 8.512], [4.566, 4.19, 8.512], [-2.169, 13.609, 8.568], [-0.744, 6.535, 8.568], [4.808, 9.898, 5.509], [6.233, 2.823, 5.509], [2.747, 7.588, 7.636], [4.171, 0.513, 7.636], [0.828, 11.184, 6.603], [2.252, 4.109, 6.603], [-1.09, 8.774, 6.528], [0.334, 1.699, 6.528], [2.791, 13.482, 6.634], [4.216, 6.408, 6.634], [-2.313, 13.731, 6.272], [-0.888, 6.657, 6.272], [-2.051, 11.605, 6.443], [-0.627, 4.531, 6.443], [-0.195, 13.973, 6.319], [1.23, 6.898, 6.319], [3.169, 9.295, 6.433], [4.594, 2.221, 6.433], [1.272, 12.807, 5.5], [2.696, 5.732, 5.5], [1.003, 9.068, 6.25], [2.428, 1.993, 6.25], [11.397, 6.605, 16.363], [7.807, 4.851, 16.14], [4.396, 10.481, 16.31], [7.934, 8.814, 16.514], [4.532, 14.779, 16.453], [7.98, 12.718, 15.925], [8.278, 16.745, 16.498], [6.069, 7.7, 20.018], [9.568, 5.671, 19.953], [6.308, 11.755, 19.872], [9.824, 9.704, 20.037], [6.503, 15.789, 20.048], [9.942, 13.741, 19.937], [3.04, 17.808, 19.921], [8.371, 7.982, 23.52], [4.654, 5.96, 23.52], [8.588, 12.024, 23.52], [4.871, 10.003, 23.52], [8.805, 16.067, 23.52], [5.088, 14.046, 23.52], [5.305, 18.088, 23.52], [10.776, 7.982, 27.022], [7.06, 5.96, 27.022], [3.777, 12.024, 27.022], [7.277, 10.003, 27.022], [3.994, 16.067, 27.022], [7.494, 14.046, 27.022], [7.711, 18.088, 27.022]]}, "work_of_adhesion_is_capped": "The calculated work to part is larger than the metal's own work of cohesion, so the work of adhesion is the latter. The work to part is the interface's, and a margin of under about 0.1 J/m² doesn't settle which would break first.", "run_times": ["search of a film's placings with PET-MAD (100 atoms): 99 s on 16 vCPUs (AMD EPYC).", "r²SCAN+rVV10 relaxation of a slab, 5 runs (28 to 100 atoms): 52 to 267 s each on 16 vCPUs (AMD EPYC, Intel Xeon)."]}